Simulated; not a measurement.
{"formula": "Ca4Al2Si2O11", "space_group": "C2", "property": "Bader charges", "method": {"name": "r²SCAN, with Bader's analysis of the density", "program": "our DFT code", "known_error": "In our tests on over 100 crystals, our DFT code's and VASP's mean charges of an element differed by 0.01 e in the median, and by about 0.3 e at most, in perchlorates, where our DFT code's match a calculation with all the electrons."}, "notes": ["Sites are numbered by element in the order of the structure's list, and are given only where an element's atoms differ by 0.05 e or more.", "A Bader charge is not an oxidation state: in a salt it's usually smaller, and in an alloy it also counts how the atoms share the space.", "Our own script averages the atoms' charges, and gives any maximum of the density on a bond between two like atoms of a non-metal or metalloid to those atoms.", "The remaining notes are on the crystal's structure and ground state.", "The gap in r²SCAN is typically 20 to 30% too narrow, by our tests."], "structure": {"cell": {"a": 9.146, "b": 5.206, "c": 9.126, "beta": 109.53}, "sites": [["Ca", "2a", 0, 0, 0], ["Ca", "2b", 0, 0.5685, 0.5], ["Ca", "4c", 0.2382, 0.5062, 0.2215], ["Al", "4c", 0.1277, 0.507, 0.8793], ["Si", "4c", 0.1095, 0.0158, 0.3389], ["O", "2a", 0, 0.5335, 0], ["O", "4c", 0.0163, 0.7932, 0.7536], ["O", "4c", 0.0203, 0.2895, 0.2811], ["O", "4c", 0.1662, 0.9541, 0.5194], ["O", "4c", 0.2248, 0.225, 0.9906], ["O", "4c", 0.2483, 0.9958, 0.2623]], "relaxed_in": "r²SCAN", "starting_structure": "a calculated one from the Materials Cloud three-dimensional crystals database, as copied in the data set Massive Atomic Diversity"}, "values": {"mean_charges_e": {"Ca": 1.61, "Al": 2.6, "Si": 3.31, "O": -1.66}, "charges_of_unlike_sites_e": {"Ca1": 1.59, "Ca2": 1.65, "Ca3": 1.6, "O1": -1.65, "O2": -1.67, "O3": -1.68, "O4": -1.63, "O5": -1.64, "O6": -1.68}, "mean_basin_volumes_Å3": {"Ca": 11.3, "Al": 3.1, "Si": 2.7, "O": 13.5}}, "ground_state": {"method": "r²SCAN", "program": "our DFT code", "energy_above_hull_meV_per_atom": 34, "magnetic_order": "none"}, "run_times": {"this_property": ["Our DFT code, r²SCAN single point with Bader charges (19 atoms, 192 k-points): 7 s on 16 vCPUs (AMD EPYC)."]}}